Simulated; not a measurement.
{"formula": "Ag3ZrCl7", "space_group": "Cm", "property": "spin–orbit splittings at the band edges", "method": {"name": "r²SCAN with spin–orbit coupling", "program": "dft", "known_error": "In our tests on 11 semiconductors with no atom heavier than tellurium, r²SCAN's split-off energies were typically 5% under the measured ones (in Carrier and Wei, arXiv:cond-mat/0403409), while its gaps are usually too narrow, and its spin splittings have had only one test against measurement (Sakano et al., arXiv:1205.3005)."}, "notes": ["The bands, and so the gap, were made self-consistent with spin–orbit coupling, with no atom moved.", "Coordinates of k are in the reciprocal axes of the conventional cell.", "The remaining notes are on the crystal's structure and ground state.", "r²SCAN+rVV10 puts Cu's and Ag's filled d levels too high, so such a compound's gap is typically 1 to 2 eV too narrow, and can close."], "caution": "The crystal's structure or ground state is in some doubt; see the notes after the results.", "values": {"r²SCAN_gap_without_the_coupling_eV": 2.49, "r²SCAN_gap_with_the_coupling_eV": 2.46, "valence_top_at": "near k = (0.5, 0, −0.08)", "conduction_bottom_at": "Γ", "valence_spin_splitting_meV": 15, "conduction_spin_splitting_meV": 0, "conduction_spin_splitting_coefficient_α_eV_Å": "under 0.05"}, "structure": {"cell": {"a": 13.196, "b": 7.222, "c": 7.892, "beta": 131.2}, "sites": [["Ag", "2a", 0, 0, 0], ["Ag", "4b", 0.0753, 0.2011, 0.6285], ["Zr", "2a", 0.6637, 0, 0.3327], ["Cl", "2a", 0.1713, 0, 0.9596], ["Cl", "2a", 0.7298, 0, 0.7267], ["Cl", "2a", 0.5845, 0, 0.963], ["Cl", "4b", 0.325, 0.2514, 0.4797], ["Cl", "4b", 0.4896, 0.24, 1.2297]], "relaxed_in": "r²SCAN+rVV10", "starting_structure": "a calculated one from the Alexandria database"}, "ground_state": {"method": "r²SCAN+rVV10", "program": "dft", "energy_above_hull_meV_per_atom": 49, "magnetic_order": "none"}, "notes_on_the_results": {"notes": ["Without the coupling, neither edge is a threefold level that lies clear of the other bands, so no split-off energy is given.", "Spins at the valence edge: the band's two branches lie 15 meV apart, with their spins along [0 1 0]. The edge is a valley away from the k-points at which time reversal makes them meet, so it has no linear coefficient. Of such points the band comes nearest to the edge at Γ, 20 meV lower, near which its branches part by 2αk, with α of 0.06 eV Å along [1 0 −3], under 0.05 along [0 1 0], and next to nothing at right angles to both.", "Spins at the conduction edge: the band's two branches lie within 1 meV of each other. Near Γ they have no splitting that is linear in k, or one with a coefficient under 0.05 eV Å. The fit gives about 0.048, which is too small to be resolved here.", "The remaining notes are on the crystal's structure and ground state.", "The crystal's relaxation moved far from the starting structure."]}, "run_times": {"this_property": ["r²SCAN single point, 2 runs (11 atoms): 16 s (36 k-points) and 38 s (144 k-points) on 4 vCPUs (Intel Xeon).", "r²SCAN single point with band energies (11 atoms, 36 k-points, bands at 78 k-points): 7 s on 16 vCPUs (AMD EPYC).", "r²SCAN single point with band energies, 2 runs (11 atoms, 36 k-points): 20 s (bands at 10 k-points) and 29 s (bands at 30 k-points) on 4 vCPUs (Intel Xeon).", "r²SCAN+SOC single point with band energies (11 atoms, 36 k-points, with a search for the band edges over many further k-points): 65 s on 16 vCPUs (Intel Xeon).", "Together these used 26 vCPU-minutes."]}}